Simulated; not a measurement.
{"formula": "Tb3Se4", "space_group": "I-43d", "property": "electric field gradients and quadrupole couplings", "method": {"name": "r²SCAN", "program": "our DFT code", "known_error": "In our tests on 74 crystals, 83 quadrupole couplings of various elements lay typically 10% from the measured ones, and within 25% four times in five, though small ones can be far off."}, "notes": ["The gradients are for atoms at rest. Vzz is the tensor's principal value of largest size.", "In our tests on five metals of lanthanides with 4f in the core, each relaxed in both codes, our DFT code's and VASP's gradients at atoms other than the lanthanide and Pt differed by up to a quarter, and small ones and their asymmetries by more.", "The remaining notes are on the crystal's structure and ground state.", "A real form can lie above another if it is made at high pressure or temperature. DFT can also misrank two forms, as r²SCAN puts rutile above anatase, and hcp Co above bcc.", "Tb is calculated as trivalent, with its 4f electrons held in the core, so their moment and levels are left out. Its PAW file is pslibrary's, regenerated with an added f projector that was set by agreement with VASP."], "values": {"sites": {"Tb": {"Vzz_1e21_V_per_m2": null}, "Se": {"Vzz_1e21_V_per_m2": 3.3, "asymmetry": 0.0, "Vzz_axis": "along ⟨111⟩"}}}, "structure": {"cell": {"a": 8.692}, "sites": [["Tb", "12a", 0.375, 0, 0.25], ["Se", "16c", 0.0712, 0.0712, 0.0712]], "relaxed_in": "r²SCAN", "starting_structure": "a calculated one from the Materials Project"}, "ground_state": {"method": "r²SCAN", "program": "our DFT code", "energy_above_hull_meV_per_atom": 109, "magnetic_order_without_4f_moments": "none"}, "notes_on_the_results": {"notes": ["In 10²¹ V/m², Vzz comes out as +10.3 (asymmetry 0.00) at Tb. That isn't given as a value, since the 4f electrons are frozen as a round shell, which leaves out their own gradient.", "Among the atoms of Se, Vzz lies along 4 different directions.", "By Löwdin's projections, Se's p orbital along the axis of Vzz holds 1.54 electrons, and the two across it 1.57 each on average. These counts move charge from anions to cations, so they compare only between sites with like neighbours, and to about 0.03 electron. In our tests an imbalance of under 0.2 electron followed the gradient poorly.", "The remaining notes are on the crystal's structure and ground state.", "The crystal lies 109 meV per atom above another structure of this formula, one built by analogy with a form of Tb₃Se₂S₂, in space group C2/m."]}, "run_times": {"this_property": ["Our DFT code, r²SCAN single point with electric field gradients (14 atoms, 9×9×9 k-mesh): 12 s on 16 vCPUs (AMD EPYC).", "Our DFT code, r²SCAN single point with electric field gradients (14 atoms, 7×7×7 k-mesh): 19 s on 4 vCPUs (AMD EPYC).", "Our DFT code, r²SCAN single point (14 atoms, 7×7×7 k-mesh): 46 s on 4 vCPUs (AMD EPYC).", "Together these used 7.5 vCPU-minutes."]}}